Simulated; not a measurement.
{"formula": "MnPt9Cu2", "space_group": "P4/mmm", "property": "relaxed structure and formation energy", "method": {"name": "r²SCAN", "program": "our DFT code", "known_error": "On magnetic metals in our tests, it missed measured formation enthalpies by 0.08 eV per atom and volumes by 2% on average. Its competing phases and elements may have used any of our builds. Put on one zero, their energies agreed within 0.13 meV per atom in nine of ten, but about one magnetic run in fifty ended in another state."}, "notes": ["A learned potential took the relaxation's first steps, and DFT finished it. No distortion of lower symmetry was looked for, except any that an order of spins or orbitals brings, so the crystal may be unstable against one.", "The values with spin–orbit coupling rest on a further run, with no atom moved and the spins started along c. All the others leave it out. In our tests on six compounds, our DFT code and VASP differed by 0.01 eV per atom on average in the coupling's effect on the formation energy.", "The hull is built from a list of measured and predicted phases of these elements, in the same method. Most of those were relaxed by a learned potential and then loosely by DFT, which in a few left the potential's cell as it was.", "In our tests the cohesive energies of 22 transition metals missed by 0.4 eV per atom on average, and a compound carries its elements' errors in proportion.", "The states at the Fermi level are averaged over about 0.1 eV.", "A label such as Pt1 counts that element's sites, in the structure's order.", "The formation energy is relative to antiferromagnetic δ-Mn (lower in r²SCAN than its usual form), fcc Pt and fcc Cu.", "Our list of phases has no other structure of this formula, so none was compared.", "r²SCAN can give a metal moments that are too large, or that the real one lacks, and can choose the wrong order."], "values": {"formation_energy_eV_per_atom": -0.263, "energy_above_hull_meV_per_atom": 3, "cohesive_energy_eV_per_atom": 5.44, "band_gap_eV": 0.0, "states_at_fermi_level_per_eV_per_atom": 0.82, "unenhanced_sommerfeld_coefficient_mJ_per_K2_per_mol_of_atoms": 1.92, "density_g_per_cm3": 18.36, "volume_Å3_per_atom": 14.6, "magnetic_order": "antiferromagnetic", "kind_of_order_is_decided_in_this_method": true, "net_moment_μB_per_formula_unit": 0.0, "formation_energy_with_spin_orbit_eV_per_atom": -0.244, "band_gap_with_spin_orbit_eV": 0.0, "states_at_fermi_level_with_spin_orbit_per_eV_per_atom": 0.84, "dimensions_of_bonding": 3, "is_polar": false, "nearest_neighbours_Å": {"Pt–Cu": 2.72, "Pt–Pt": 2.73, "Mn–Pt": 2.74}, "neighbours": {"Mn": "12 Pt (4 at 2.74 and 8 at 2.76 Å) [cuboctahedron]", "Pt1": "4 Mn at 2.74 Å and 8 Pt at 2.76 Å [cuboctahedron]", "Pt2": "4 Cu at 2.72 Å and 8 Pt at 2.74 Å [cuboctahedron]", "Pt3": "8 Pt (4 at 2.73 and 4 at 2.74 Å) and 4 Cu at 2.74 Å [cuboctahedron]", "Pt4": "8 Pt (2 at 2.73, 4 at 2.74 and 2 at 2.76 Å), 2 Cu at 2.74 Å and 2 Mn at 2.76 Å [cuboctahedron]", "Cu": "12 Pt (4 at 2.72 and 8 at 2.74 Å) [cuboctahedron]"}, "shortest_distances_of_other_pairs_Å": {"Cu–Cu": 3.82, "Mn–Mn": 3.88, "Mn–Cu": 3.91}, "lowest_mixture_of_other_formulas": [{"formula": "Pt3Cu", "space_group": "Cmmm", "share_of_atoms": 0.667, "formation_energy_eV_per_atom": -0.141, "structure_is_from": "Alexandria"}, {"formula": "MnPt3", "space_group": "Pm-3m", "share_of_atoms": 0.333, "formation_energy_eV_per_atom": -0.515, "structure_is_from": "the Materials Project"}], "energy_above_that_mixture_meV_per_atom": 3}, "structure": {"cell": {"a": 3.882, "c": 11.63}, "sites": [["Mn", "1a", 0, 0, 0], ["Pt", "1c", 0.5, 0.5, 0], ["Pt", "2e", 0, 0.5, 0.5], ["Pt", "2h", 0.5, 0.5, 0.3343], ["Pt", "4i", 0, 0.5, 0.169], ["Cu", "2g", 0, 0, 0.3359]], "relaxed_in": "r²SCAN", "before_relaxation": {"source": "a calculated one from the Alexandria database", "space_group": "P4/mmm", "cell": {"a": 3.916, "c": 11.724}, "sites": [["Mn", "1a", 0, 0, 0], ["Pt", "1c", 0.5, 0.5, 0], ["Pt", "2e", 0, 0.5, 0.5], ["Pt", "2h", 0.5, 0.5, 0.3338], ["Pt", "4i", 0, 0.5, 0.1675], ["Cu", "2g", 0, 0, 0.3351]]}}, "notes_on_the_results": {"notes": ["The relaxed crystal is itself among the listed phases, one from Alexandria."]}, "run_times": {"relaxation_and_ground_state": ["The learned potential PET-OMat, first guess at the structure, which DFT may not use (12 atoms): 7 s on 4 vCPUs (AMD EPYC).", "Our DFT code, r²SCAN single point, 2 runs (12 atoms, spin-polarised): 13 s (50 k-points) and 23 s (256 k-points, light settings) on 4 vCPUs (AMD EPYC).", "Our DFT code, r²SCAN single point, 8 runs (spin-polarised): from 12 s (12 atoms, 486 k-points) to 42 s (24 atoms, 324 k-points) on 16 vCPUs (AMD EPYC), summing to 2.9 min.", "Our DFT code, r²SCAN relaxation, 4 runs (spin-polarised): from 18 s (12 atoms, 256 k-points, 5 steps) to 60 s (24 atoms, 324 k-points, 4 steps) on 16 vCPUs (AMD EPYC), summing to 2.2 min.", "Our DFT code, r²SCAN single point with band energies (24 atoms, 324 k-points, bands at 77 k-points, spin-polarised): 56 s on 16 vCPUs (AMD EPYC).", "Our DFT code, r²SCAN single point with density of states (24 atoms, 98 k-points, 784-point k-mesh for the density of states, spin-polarised): 53 s on 16 vCPUs (AMD EPYC).", "Our DFT code, r²SCAN+SOC single point with density of states (24 atoms, 98 k-points, 784-point k-mesh for the density of states): 3.3 min on 16 vCPUs (AMD EPYC).", "Together these used 2.8 vCPU-hours."]}}